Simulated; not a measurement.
{"formula": "Ba2CuF6", "space_group": "Cmce", "property": "a calculation that gave no result", "of": {"calculation": "magnetocrystalline anisotropy", "settings": {"functional": "r2SCAN", "self-consistent": false}}, "method": {"name": "magnetocrystalline anisotropy, for the crystal as relaxed in r²SCAN+U (U = 3 eV on Cu)", "program": "dft"}, "notes": ["The remaining notes are on the crystal's structure and ground state.", "In our tests on five chlorides and bromides, the gap in r²SCAN with a U was up to 1.5 eV too narrow. We have tested no fluoride, whose gap may be several eV too narrow.", "r²SCAN+U can choose the wrong magnetic order, or give one to a crystal that really has none."], "caution": "The crystal's structure or ground state is in some doubt; see the notes after the results.", "structure": {"cell": {"a": 15.82, "b": 5.823, "c": 5.914}, "sites": [["Ba", "8d", 0.35, 0, 0], ["Cu", "4a", 0, 0, 0], ["F", "8d", 0.1186, 0, 0], ["F", "8e", 0.25, 0.248, 0.25], ["F", "8f", 0, 0.2132, 0.67]], "relaxed_in": "r²SCAN+U (U = 3 eV on Cu)", "starting_structure": "a calculated one from the Alexandria database"}, "ground_state": {"method": "r²SCAN+U", "program": "dft", "energy_above_hull_meV_per_atom": 0, "magnetic_order": "ferromagnetic", "kind_of_order_is_decided_in_this_method": false}, "notes_on_the_results": {"notes": ["The anisotropy is not settled, since the spins' response to spin–orbit coupling could not be solved in second variation. Self-consistent runs, which don't need that response, weren't made.", "The remaining notes are on the crystal's structure and ground state.", "The magnetic order is undecided, since the lowest states are too close to rank with confidence."]}, "run_times": {"this_calculation": ["r²SCAN single point with force-theorem magnetic anisotropy, stopped by an error (18 atoms, 36 k-points, spin-polarised): 30 s on 16 vCPUs (AMD EPYC).", "r²SCAN single point (18 atoms, 36 k-points, spin-polarised): 30 s on 4 vCPUs (AMD EPYC).", "pymatgen, Ewald sums of magnetic dipoles: 1 s on 4 vCPUs (AMD EPYC).", "Together these used 10 vCPU-minutes."]}}